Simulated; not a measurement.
{"series": "Ti(N(CH3)2)4* + H* → Ti(N(CH3)2)3* + HN(CH3)2*, on the clean faces of conductors", "what_changes": "the face", "about": "These values are gathered from the members' own records, and the series may have further members that aren't given here. A pair of members is compared in the methods that have both. The methods disagree on it if two put it in opposite orders, each by more than any stated margin, and it's otherwise too close to tell if one is within that margin. Signs are counted likewise. A percentage is null where the mean size is within the margin. Agreement between methods doesn't show that they're right.", "quantities": [{"quantity": "the reaction's energy, in eV", "methods_and_checks": ["Plane-wave PAW DFT. rev-vdW-DF2 made the structures and vibrations, from starts that learned potentials proposed, and r²SCAN+rVV10, optB88-vdW and RPBE are single points on those structures. optB88-vdW is close kin to rev-vdW-DF2, so their agreement shows little, and RPBE has no dispersion, so it binds large fragments too weakly. A star marks what is adsorbed. Each fragment is alone in its cell on a clean face, where a film that grows is crowded and rough. Energies are electronic, with no zero-point energy unless they say so. Against 9 binding energies of H, O and small molecules on Ru, Rh and Ir, derived from measurements, the mean absolute error was 0.33 eV (29% of the mean size) in rev-vdW-DF2, 0.49 (43%) in r²SCAN+rVV10, 0.33 (29%) in optB88-vdW and 0.29 (25%) in RPBE. In rev-vdW-DF2, all of them were too strong. RPBE's error is mostly that of NH₃ and two alkanes, which it binds too weakly or not at all. In rev-vdW-DF2, 7 differences between them of over 0.2 eV (0.61 on average) were 25% off, and 100% had the right sign. So rev-vdW-DF2 missed our pass mark (0.2 eV and 25%, with differences under 50% off and 85% right in sign). Trends between faces are barely tested. No measured case had a halogen, a precursor or a large ligand, or was on Mo or a compound. In all 26 whole reactions that were checked against tabulated enthalpies (of metal halides, carbonyls and RuO₄), all four methods put the way from the gaseous precursor to the film too far uphill, by a mean 1.6 to 1.9 eV a molecule (47% to 57% of the mean size). Their spread doesn't show this error, and how it's shared among the steps is unknown."], "members": [{"member": "Al₃Ti(110)", "note": "Ti(N(CH3)2)4* is taken as it lands from the gas, with no full bond from its Ti to the slab. A form with one may be much lower, and may be the one in which it lands on another face.", "rev-vdW-DF2": -1.19, "r²SCAN+rVV10": -1.32, "optB88-vdW": -1.1, "RPBE": -1.58}, {"member": "C49-TiSi₂(021)", "note": "Ti(N(CH3)2)4* is taken as it lands from the gas, with no full bond from its Ti to the slab. A form with one may be much lower, and may be the one in which it lands on another face.", "rev-vdW-DF2": -0.66, "r²SCAN+rVV10": -0.66, "optB88-vdW": -0.57, "RPBE": -0.97}, {"member": "C54-TiSi₂(111)", "note": "Ti(N(CH3)2)4* is taken as it lands from the gas, with no full bond from its Ti to the slab. A form with one may be much lower, and may be the one in which it lands on another face.", "rev-vdW-DF2": -0.19, "r²SCAN+rVV10": -0.18, "optB88-vdW": -0.08, "RPBE": -0.46}, {"member": "C54-TiSi₂(131)", "rev-vdW-DF2": -1.8, "optB88-vdW": -1.79, "RPBE": -2.37}, {"member": "TiSi(210)", "rev-vdW-DF2": -1.27, "r²SCAN+rVV10": -1.31, "optB88-vdW": -1.16, "RPBE": -1.39}, {"member": "Ti₅Si₃(0001)", "note": "Ti(N(CH3)2)4* has no spin in r²SCAN+rVV10, which would make the slab a stronger magnet. Its energy includes rev-vdW-DF2's change with spin less the clean slab's, of 0.00 eV. H* has no spin in r²SCAN+rVV10, which would make the slab a stronger magnet. Its energy includes rev-vdW-DF2's change with spin less the clean slab's, of -0.03 eV. H* had the program's warning on its electronic state: changed order, unconfirmed state. Ti(N(CH3)2)3* has no spin in r²SCAN+rVV10, which would make the slab a stronger magnet. Its energy includes rev-vdW-DF2's change with spin less the clean slab's, of -0.04 eV. Ti(N(CH3)2)3* had the program's warning on its electronic state: unconfirmed state. HN(CH3)2* has no spin in r²SCAN+rVV10, which would make the slab a stronger magnet. Its energy includes rev-vdW-DF2's change with spin less the clean slab's, of -0.02 eV. HN(CH3)2* had the program's warning on its electronic state: unconfirmed state.", "rev-vdW-DF2": 0.36, "r²SCAN+rVV10": 0.48, "optB88-vdW": 0.44, "RPBE": 0.08}, {"member": "γ-TiAl(110)", "note": "Ti(N(CH3)2)4* is taken as it lands from the gas, with no full bond from its Ti to the slab. A form with one may be much lower, and may be the one in which it lands on another face.", "rev-vdW-DF2": -0.9, "r²SCAN+rVV10": -1.0, "optB88-vdW": -0.79, "RPBE": -1.06}]}, {"quantity": "the barrier, as the rise from the reactants to the highest of them, the top and the products, in eV"}]}